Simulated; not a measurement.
{"formula": "CuVS3", "space_group": "Pnma", "property": "effective masses", "method": {"name": "r²SCAN without spin–orbit coupling or phonons, as the bare bands' conductivity masses, averaged over each edge's carriers at 300 K", "program": "The DFT code and BoltzTraP2 26.3.1"}, "notes": ["A carrier's mass is the harmonic mean over directions.", "The distance to the next band is the least at one k-point, among the states within 0.1 eV of the edge.", "Coordinates of k are in the reciprocal axes of the conventional cell.", "The remaining notes are on the crystal's structure and ground state.", "r²SCAN puts Cu's and Ag's filled d levels too high, so such a compound's gap is typically 0.6 to 1.1 eV too narrow, and can close."], "caution": "Some of these results are doubtful; see the notes after them.", "structure": {"cell": {"a": 9.354, "b": 3.356, "c": 11.495}, "sites": [["Cu", "4c", 0.233, 0.25, 0.2143], ["V", "4c", 0.392, 0.25, 0.8704], ["S", "4c", 0.2736, 0.25, 0.4051], ["S", "4c", 0.4234, 0.25, 0.0957], ["S", "4c", 0.4229, 0.25, 0.6832]], "relaxed_in": "r²SCAN", "starting_structure": "a calculated one from the Alexandria database"}, "values": {"electron_mass_mₑ": 1.8, "electron_masses_by_direction_mₑ": {"along b": 0.73, "along c": 7.2, "along a": 8.9}, "electron_density_of_states_mass_mₑ": 4.7, "effective_density_of_conduction_states_at_300_K_per_cm3": 2.6e+20, "conduction_bottom_at": "near k = (0, 0, 0.33)", "distance_to_the_next_conduction_band_eV": 0.0, "hole_mass_mₑ": 1.2, "hole_masses_by_direction_mₑ": {"along a": 0.85, "along b": 0.94, "along c": 3.1}, "hole_density_of_states_mass_mₑ": 2.7, "effective_density_of_valence_states_at_300_K_per_cm3": 1.1e+20, "valence_top_at": "near k = (0, 0.11, 0)", "distance_to_the_next_valence_band_eV": 0.0}, "ground_state": {"method": "r²SCAN", "program": "dft", "energy_above_hull_meV_per_atom": 81, "magnetic_order": "none"}, "notes_on_the_results": {"notes": ["HSE06 puts the conduction bottom at zone-boundary point k = (0.5, 0, 0.5), so the electrons' masses may differ from these.", "The gap of these bands, 0.15 eV, is well under HSE06's with spin–orbit coupling, 0.74, so their edges may be other states than the real ones, or have other shapes."], "on_the_method": {"known_error": "These bands' gap is far from HSE06's, which our tests don't cover, and a light band's mass can then be off by a factor of two or more."}}, "run_times": {"this_property": ["r²SCAN single point with band energies, 6 runs (20 atoms, 72 k-points): from 13 s (bands at 40 k-points) to 55 s (bands at 320 k-points) on 16 vCPUs (AMD EPYC), summing to 3.7 min.", "r²SCAN single point with band energies (20 atoms, 72 k-points, bands at 1 k-point): 15 s on 4 vCPUs (AMD EPYC).", "BoltzTraP2, band interpolation and Boltzmann transport (20 atoms, 11 bands, 633 irreducible k-points): 20 s on 4 vCPUs (AMD EPYC).", "Together these used 62 vCPU-minutes."]}}